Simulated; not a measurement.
{"what": "Modifying a surface, as before an etch: added F, on bare Nb(100)", "coverage": "24 F atoms in the cell, which is 27.6 per nm², or 3 for each (1×1) cell of the unreconstructed face", "series": "The coverage changes, through 1, 2, 4, 6, 8, 12, 16 and 24 in the cell.", "method": "Plane-wave PAW DFT in our DFT code, with a smooth cutoff centred on 570 eV, a shifted 4×4 mesh, a dipole correction, and Gaussian smearing of 0.2 eV, extrapolated to zero. Slabs and gases were relaxed in r²SCAN+rVV10. RPBE and rev-vdW-DF2 are single points on the r²SCAN+rVV10 structures and lattice, and of those only rev-vdW-DF2 has dispersion. The cell keeps the untreated lattice, so a modified layer can be strained. Energies have no zero-point, thermal or spin–orbit terms, and none is a barrier. Each slab's energy had a search for lower electronic states, spin-polarised ones included. Each gas is the lowest of a few shapes, in each functional's own lowest spin, which needn't be the measured ground state.", "starting_surface": "Nb₅₆, over 86.8 Å². The slab was cut from the bulk crystal, with 7 atomic layers. The lowest 2 are held at the bulk's places.", "search": "Basin hopping with short anneals, on the learned potentials PET-MAD-XS and PET-MAD-S (1.6), which have no spin, tried 20,260 structures, with the added atoms on the surface, in its bonds and beneath it. From the lowest, 400 more were tried on another learned potential. The surface's own atoms could move, but none was added or lost. A structure didn't count if a molecule had come off, if two like added atoms had bonded, if one lay among the held atoms, or if it stood over 6 Å above the starting top. DFT calculated 8 of them and relaxed 8, with PET-MAD-S choosing the optimiser's steps. 12 others went uncalculated, for want of time. The lowest in this cell needn't be the real surface's form, nor one that it can reach.", "known_errors": "This kind's check against measurements passed for structures, and missed for energies and levels. In r²SCAN+rVV10, 25 bond lengths of adatoms on metals, Si and Ge were off by a mean 1.3% (0.03 Å), and the commonest site was right in all 30 layers, though for I on Ni(100) the lowest structure was a rebuilt one, and not the measured overlayer. It overbound H, O, Cl and I on metals by a mean 12% of the bond to the free atom (0.41 eV in 14 cases, against a mark of 8%), and by 28% in the four with a halogen. On those 14, rev-vdW-DF2 erred by 12% and RPBE by 5%. They take the lowest calculated coverage, which can be below the measured one. In r²SCAN+rVV10, eight changes of a work function, ionisation energy or electron affinity were off by a mean 38% (0.51 eV, against a mark of 25%), and 11 of 12 measured signs were right. The largest error was 87% (2.6 eV), for O on diamond, where the search found a rebuilt layer that the real surface needn't have. Against nine measured enthalpies of reactions among main-group gases, the bare electronic energies were off by a mean 2% (0.16 eV) in r²SCAN+rVV10, 8% in RPBE, 5% in rev-vdW-DF2 and 2% in HSE06. Against four of tungsten's fluorides, which also lack spin–orbit coupling, r²SCAN+rVV10 overbound by a mean 7% (0.9 eV). Removal energies haven't been checked against measurements, and aren't etch rates. They can jump by several eV between coverages, with how well the hole heals. Of about 1,600 whose remaining atoms another calculation also reached, a fifth were over 10% lower with the rest in its lowest known form. RPBE's removal energies can be far below the others'. In one test each on Si, TiN and HfO₂, relaxing the slabs in RPBE at its own volume raised them by 1, 5 and 19% (up to 0.65 eV), which closed under a fifth of that difference. A second search, twice as hard and from another seed, ended over 0.05 eV a cell above or below the first in 3 of 78 plain overlayers, and in 33 of 76 rebuilt layers. Those 33 differed by a median 3% of the mean reaction energy (0.04 eV), and four by over 10%. On the same structures and one k-point, VASP differed from our DFT code by a mean 0.7% in both 173 reaction energies (0.01 eV) and 100 removal energies (0.03 eV). Lower structures can still have been missed. A rebuilt layer's shift of levels depends on the structure that its search ended in, which all the methods share. In 76 such layers a second search moved it by a mean 22% (0.24 eV) in r²SCAN+rVV10, and by up to 2 eV, with a change of sign. It moved 78 plain overlayers' shifts by a mean 4%, and seven of those by 0.05 to 0.5 eV.", "doubts": ["Some of these results are doubtful; see the notes after them."], "lowest_structure_in_r²SCAN+rVV10": "Back bonds broken in the cell: 13. Added atoms that lie beneath a neighbour: 4. Atoms other than H, N, O, S and halogens that lie over 1.2 Å from the starting places that they best match: 2 Nb (up to 4.4 Å; 2 lifted by over 1.5 Å, and at most 3.9).", "reaction_energies_eV (negative is downhill)": [{"reaction": "1/2 F₂(g) → F(surface)", "mean_from_the_starting_surface": {"r²SCAN+rVV10": -4.51, "RPBE": -3.89, "rev-vdW-DF2": -4.22}, "methods_on_its_sign": "they agree", "mean_from_16_to_24_in_the_cell": {"r²SCAN+rVV10": -4.04, "RPBE": -3.76, "rev-vdW-DF2": -3.86}}, {"reaction": "F(g) → F(surface)", "mean_from_the_starting_surface": {"r²SCAN+rVV10": -5.37, "RPBE": -4.87, "rev-vdW-DF2": -5.39}, "methods_on_its_sign": "they agree"}, {"reaction": "HF(g) → F(surface) + 1/2 H₂(g)", "mean_from_the_starting_surface": {"r²SCAN+rVV10": -1.7, "RPBE": -1.2, "rev-vdW-DF2": -1.5}, "methods_on_its_sign": "they agree"}], "taking_off_an_atom": {"about": "The energy to take one atom of the surface into the gas, alone or with ligands from within 5 Å. PET-MAD-S ranked up to 12 unlike atoms that have enough within that reach, mostly with only their own and the nearest others, and DFT relaxed what the easiest of those left behind. That had no further search, so each value is an upper bound on its reaction's energy in this cell. A lone atom was taken from a modified site. Bonds and moves are net changes, since a like atom can drop into the hole. Only these products were tried.", "from_this_surface": [{"leaves_as": "NbF₄(g)", "its_unpaired_electrons_in_r²SCAN+rVV10": 1, "energy_eV": {"r²SCAN+rVV10": 2.62, "RPBE": 1.44, "rev-vdW-DF2": 2.39}, "methods_on_the_sign": "they agree", "bonds_cut": {"Nb–F": 2}, "its_ligands": "It had 4 of its 4 ligands already.", "atoms_tried": 7, "largest_move_of_the_rest_Å": 0.58}, {"leaves_as": "NbF₃(g)", "its_unpaired_electrons_in_r²SCAN+rVV10": 2, "energy_eV": {"r²SCAN+rVV10": 4.0, "RPBE": 1.88, "rev-vdW-DF2": 3.61}, "methods_on_the_sign": "they agree", "bonds_cut": {"Nb–Nb": 4, "Nb–F": 7}, "net_bonds_gained_by_the_rest": {"Nb–F": -1}, "its_ligands": "It had 3 of its 3 ligands, but by the net change it left 1 of those behind, and took 1 from other atoms.", "atoms_tried": 7, "largest_move_of_the_rest_Å": 1.73}, {"leaves_as": "NbF₅(g)", "its_unpaired_electrons_in_r²SCAN+rVV10": 0, "energy_eV": {"r²SCAN+rVV10": 1.65, "RPBE": 0.33, "rev-vdW-DF2": 1.29}, "methods_on_the_sign": "they agree", "bonds_cut": {"Nb–F": 2}, "its_ligands": "It had 5 of its 5 ligands already.", "atoms_tried": 7, "largest_move_of_the_rest_Å": 0.91}], "from_the_starting_surface": [{"leaves_as": "Nb(g)", "its_unpaired_electrons_in_r²SCAN+rVV10": 5, "energy_eV": {"r²SCAN+rVV10": 7.13, "RPBE": 6.56, "rev-vdW-DF2": 7.65}, "methods_on_the_sign": "they agree", "bonds_cut": {"Nb–Nb": 4}, "atoms_tried": 3, "largest_move_of_the_rest_Å": 0.21, "doubts": ["Some of these results are doubtful; see the notes after them."], "notes_on_the_results": {"doubts": ["It's magnetic in r²SCAN+rVV10 (2.5 μB over all atoms) but hardly or not at all in RPBE, so that may be r²SCAN's known excess of magnetism."]}}]}, "the_modified_layer": {"about": "All in r²SCAN+rVV10, as means over each group. For the surface's own atoms, two numbers are the values before and after the modification. Bonds are judged by distance. A back bond joins two of the starting surface's atoms, other than H and terminal groups, and counts as broken once it's 25% longer or another atom has gone into it. ICOHP (more negative for a stronger covalent bond, and not a bond energy) and the bond order ICOBI come from our DFT code's own, still provisional projection, and compare only between bonds of the same elements. Bader's charges are left out where their basins are in doubt. Löwdin's depend on the projection, and show only trends.", "added_atoms": [{"atoms": "8 F, bonded to 3 Nb", "height_over_those_Å": 0.94, "Bader_charge_e": -0.75, "Löwdin_charge_e": -0.43, "F–Nb": {"length_Å": 2.193, "range_Å": [2.02, 2.47], "ICOHP_eV": -2.46, "ICOBI": 0.26}}, {"atoms": "6 F, bonded to 2 Nb", "height_over_those_Å": 1.11, "Bader_charge_e": -0.71, "Löwdin_charge_e": -0.44, "F–Nb": {"length_Å": 2.074, "range_Å": [1.98, 2.17], "ICOHP_eV": -3.46, "ICOBI": 0.38}}, {"atoms": "6 F, bonded to 1 Nb", "height_over_those_Å": 0.79, "Bader_charge_e": -0.6, "Löwdin_charge_e": -0.36, "F–Nb": {"length_Å": 1.842, "ICOHP_eV": -6.93, "ICOBI": 0.91}}, {"atoms": "3 F, bonded to 2 Nb, with at least one of those over 0.6 Å above it", "height_over_those_Å": 0.16, "Bader_charge_e": -0.71, "Löwdin_charge_e": -0.47, "F–Nb": {"length_Å": 2.11, "range_Å": [1.97, 2.27], "ICOHP_eV": -3.33, "ICOBI": 0.37}}, {"atoms": "1 F, bonded to 1 Nb, with at least one of those over 0.6 Å above it", "height_over_those_Å": -1.36, "Bader_charge_e": -0.67, "Löwdin_charge_e": -0.44, "F–Nb": {"length_Å": 1.895, "ICOHP_eV": -5.9, "ICOBI": 0.76}}], "lowest_and_highest_added_atom_over_the_starting_top_Å": [0.03, 5.21], "mean_distance_to_the_nearest_like_added_atom_Å": {"F": 2.51}, "the_surface's_atoms": [{"atoms": "1 Nb, bonded to 1 F of the added atoms", "rise_Å": 0.0, "Bader_charge_e": [0.01, 0.4], "change_of_Löwdin_charge_e": 0.27, "back_bonds_an_atom": {"before": 8.0, "kept": 7.0, "broken": 1.0}, "kept_back_bonds": {"to": "Nb", "length_Å": [2.805, 2.901], "ICOHP_eV": [-2.0, -1.8], "ICOBI": [0.523, 0.493]}}, {"atoms": "3 Nb, bonded to 2 F of the added atoms", "rise_Å": 0.02, "Bader_charge_e": [0.01, 0.55], "change_of_Löwdin_charge_e": 0.39, "back_bonds_an_atom": {"before": 8.0, "kept": 7.0, "broken": 1.0}, "kept_back_bonds": {"to": "Nb", "length_Å": [2.805, 2.959], "ICOHP_eV": [-2.0, -1.62], "ICOBI": [0.524, 0.443]}}, {"atoms": "4 Nb, bonded to 3 F of the added atoms", "rise_Å": 0.19, "Bader_charge_e": [-0.07, 0.82], "change_of_Löwdin_charge_e": 0.58, "back_bonds_an_atom": {"before": 5.8, "kept": 5.0, "broken": 0.8, "new": {"Nb": 2.0}}, "kept_back_bonds": {"to": "Nb", "length_Å": [2.818, 3.012], "ICOHP_eV": [-2.01, -1.59], "ICOBI": [0.58, 0.44]}}, {"atoms": "2 Nb, bonded to 4 F of the added atoms", "rise_Å": 0.25, "Bader_charge_e": [-0.04, 0.98], "change_of_Löwdin_charge_e": 0.74, "back_bonds_an_atom": {"before": 6.0, "kept": 3.5, "broken": 2.5, "new": {"Nb": 1.0}}, "kept_back_bonds": {"to": "Nb", "length_Å": [2.804, 2.913], "ICOHP_eV": [-2.0, -1.89], "ICOBI": [0.524, 0.551]}}, {"atoms": "2 Nb, bonded to 5 F of the added atoms", "rise_Å": 0.59, "Bader_charge_e": [-0.1, 1.48], "change_of_Löwdin_charge_e": 1.04, "back_bonds_an_atom": {"before": 4.5, "kept": 3.5, "broken": 1.0, "new": {"Nb": 2.0}}, "kept_back_bonds": {"to": "Nb", "length_Å": [2.795, 3.115], "ICOHP_eV": [-2.11, -1.25], "ICOBI": [0.628, 0.372]}}, {"atoms": "2 lifted Nb, bonded to 6 F of the added atoms", "rise_Å": 3.71, "Bader_charge_e": [-0.1, 3.13], "change_of_Löwdin_charge_e": 2.03, "back_bonds_an_atom": {"before": 5.0, "kept": 0.0, "broken": 5.0}}], "broken_back_bonds_in_the_cell": 13, "the_cell's_net_and_summed_absolute_moments_μB": {"before": [0.0, 4.4]}}, "levels_eV": {"work_function_before_and_after": {"r²SCAN+rVV10": [3.66, 5.36], "RPBE": [3.42, 5.16], "rev-vdW-DF2": [3.86, 5.51]}, "its_change": {"r²SCAN+rVV10": 1.7, "RPBE": 1.73, "rev-vdW-DF2": 1.64}}, "other_structures": {"others_that_r²SCAN+rVV10_relaxed_to_within_0.01_to_0.2_eV_a_cell": 1}, "structure": {"about": "Relaxed in r²SCAN+rVV10, in Cartesian Å, and without its 32 deepest atoms.", "cell": [[9.317, 0.0, 0.0], [0.0, 9.317, 0.0], [0.0, 0.0, 29.0]], "added": ["F 1.68 7.78 16.92", "F 4.34 8.18 16.74", "F 3.06 2.57 16.71", "F 0.63 1.56 16.07", "F 3.29 5.74 15.92", "F 2.78 0.27 15.19", "F 1.45 3.88 14.84", "F 1.69 7.35 14.28", "F 4.33 7.61 14.18", "F 3.74 2.50 14.12", "F 6.39 3.16 13.56", "F 5.81 5.52 13.53", "F 8.29 5.41 13.48", "F 1.28 1.61 13.48", "F 5.63 0.72 13.48", "F 8.14 0.95 13.42", "F 7.09 7.75 13.41", "F 0.99 8.26 11.86", "F 3.59 5.83 11.86", "F 1.09 5.87 11.81", "F 3.37 1.16 11.79", "F 3.58 8.12 11.77", "F 1.15 3.41 11.75", "F 3.53 3.50 11.74"], "others": ["Nb 2.99 7.53 15.65", "Nb 2.11 2.19 15.18", "Nb 5.07 2.27 12.30", "Nb 5.26 6.96 12.28", "Nb 8.71 6.96 12.25", "Nb 7.00 4.49 12.03", "Nb 8.98 2.06 11.99", "Nb 6.90 0.00 11.95", "Nb 4.65 4.67 10.30", "Nb 4.54 0.00 10.27", "Nb 0.06 4.65 10.26", "Nb 0.02 9.30 10.25", "Nb 2.34 6.99 10.22", "Nb 6.99 6.93 10.20", "Nb 2.35 2.35 10.18", "Nb 6.96 2.32 10.17", "Nb 7.00 4.64 8.62", "Nb 6.96 0.01 8.62", "Nb 9.31 2.31 8.60", "Nb 4.67 6.98 8.60", "Nb 9.30 7.00 8.59", "Nb 4.68 2.34 8.58", "Nb 2.34 9.31 8.53", "Nb 2.33 4.67 8.52"]}, "notes_on_the_results": {"doubts": ["Of the starting surface: It's magnetic in r²SCAN+rVV10 (4.4 μB over all atoms) but hardly or not at all in RPBE, so that may be r²SCAN's known excess of magnetism."]}, "run_times": ["r²SCAN+rVV10 relaxation of the starting surface in our DFT code, with other functionals' single points (56 atoms): 2,202 s on 32 vCPUs (AMD EPYC).", "r²SCAN+rVV10 relaxations of a gas in our DFT code, with other functionals' single points, 8 runs (1 to 6 atoms): 29 to 1,851 s each on 8 vCPUs (AMD EPYC, AMD EPYC 9755, Intel Xeon Platinum 8488C).", "relaxations with the treatment undone, on the learned potential PET-MAD-S (1.6): 21 s on 32 vCPUs (AMD EPYC 9755).", "r²SCAN+rVV10 relaxations of the surfaces that products leave behind, in our DFT code, with other functionals' single points, 2 runs (55 to 76 atoms): 3,825 to 7,199 s each on 32 vCPUs (AMD EPYC 9755, Intel Xeon 6975P-C).", "basin hopping on the learned potentials PET-MAD-XS and PET-MAD-S (1.6), 2 runs (80 atoms): 1,944 to 1,983 s each on 16 vCPUs (AMD EPYC).", "random changes to structures, with no calculation, 2 runs: 7 s each on 4 vCPUs (AMD EPYC, Intel Xeon).", "relaxations with a learned potential, and not DFT, 2 runs (80 atoms): 32 to 36 s each on one shared H100.", "r²SCAN+rVV10 relaxations of a coverage's candidates in our DFT code, with other functionals' single points, 2 runs (80 atoms): 19,303 to 19,323 s each on 32 vCPUs (AMD EPYC 9755, Intel Xeon Platinum 8259CL).", "a look for atoms to remove, on the learned potential PET-MAD-S (1.6): 105 s on 32 vCPUs (AMD EPYC 9755)."]}